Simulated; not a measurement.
{"formula": "Pd5Sb2Te2", "space_group": "C2/m", "property": "Mössbauer parameters", "of": {"nucleus": "121Sb"}, "method": {"name": "r²SCAN", "program": "dft", "known_error": "In our tests its isomer shifts missed 16 measured ones by 0.5 mm/s on average, and its quadrupole couplings missed 83 measured ones of various elements, three of them Sb's, by 10% in the median."}, "notes": ["The parameters are for atoms at rest. Velocities are for the γ ray of 37.13 keV. The coupling is eQVzz, for the ground level's tabulated quadrupole moment Q of −543 mb (Stone, IAEA, INDC(NDS)-0833, 2021).", "The isomer shift is against InSb, from the density at the nucleus by a straight line that is fitted to the measured shifts of 16 sites. In our tests that line put InSb itself at +0.47 mm/s, and not at zero. How well it ranks similar crystals hasn't been tested.", "Spin–orbit coupling is left out, which can move the gradients at and beside Sb and Te. In our tests it moved some heavy elements' by next to nothing, and Bi's in Bi₂Se₃ by over half."], "structure": {"cell": {"a": 12.97, "b": 4.081, "c": 8.76, "beta": 123.24}, "sites": [["Pd", "2a", 0, 0, 0], ["Pd", "4i", 0.1001, 0, 0.7839], ["Pd", "4i", 0.4095, 0, 0.7162], ["Sb", "4i", 0.351, 0, 0.9773], ["Te", "4i", 0.1382, 0, 0.512]], "relaxed_in": "r²SCAN", "starting_structure": "a calculated one from the Alexandria database"}, "values": {"sites": {"Sb": {"isomer_shift_mm_per_s": -0.48, "quadrupole_coupling_mm_per_s": -2.65, "Vzz_1e21_V_per_m2": 6.04, "asymmetry": 0.4, "Vzz_axis": "towards a neighbouring Pd"}}}, "ground_state": {"method": "r²SCAN", "program": "dft", "energy_above_hull_meV_per_atom": 90, "magnetic_order": "none"}, "notes_on_the_results": {"notes": ["By Löwdin's projections, Sb's valence shell holds 1.68 s and 3.25 p electrons, of which the p orbital along the axis of Vzz holds 1.06 electrons, and the two across it 1.10 each on average. These counts move charge from anions to cations, so they compare only between sites with like neighbours, and to about 0.03 electron. In our tests an imbalance of under 0.2 electron followed the gradient poorly. In a few test crystals an s electron was worth about −19 mm/s of shift, and a p electron +1."]}, "run_times": {"this_property": ["r²SCAN single point with electric field gradients, 2 runs (9 atoms): 23 s (1,080 k-points) and 49 s (2,304 k-points) on 16 vCPUs (Intel Xeon).", "r²SCAN single point (9 atoms, 450 k-points): 21 s on 16 vCPUs (Intel Xeon).", "Together these used 25 vCPU-minutes."]}}